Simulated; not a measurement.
{"formula": "Mg2SnGeN4", "space_group": "Pmn2_1", "property": "spin–orbit splittings at the band edges", "method": {"name": "r²SCAN with spin–orbit coupling", "program": "dft", "known_error": "In our tests on 11 semiconductors with no atom heavier than tellurium, r²SCAN's split-off energies were typically 5% under the measured ones (in Carrier and Wei, arXiv:cond-mat/0403409), while its gaps are usually too narrow, and its spin splittings have had only one test against measurement (Sakano et al., arXiv:1205.3005)."}, "notes": ["The bands, and so the gap, were made self-consistent with spin–orbit coupling, with no atom moved.", "Coordinates of k are in the reciprocal axes of the conventional cell.", "The remaining notes are on the crystal's structure and ground state.", "The gap in r²SCAN is typically 20 to 30% too narrow, by our tests."], "values": {"r²SCAN_gap_without_the_coupling_eV": 1.94, "r²SCAN_gap_with_the_coupling_eV": 1.94, "valence_top_at": "near k = (0, 0.08, 0)", "conduction_bottom_at": "Γ", "valence_spin_splitting_meV": 3, "valence_spin_splitting_coefficient_α_eV_Å": "under 0.05", "conduction_spin_splitting_meV": 0, "conduction_spin_splitting_coefficient_α_eV_Å": "under 0.05"}, "structure": {"cell": {"a": 6.532, "b": 5.856, "c": 5.329}, "sites": [["Mg", "4b", 0.249, 0.1658, 0], ["Sn", "2a", 0, 0.3461, 0.4961], ["Ge", "2a", 0, 0.6665, 0.9935], ["N", "2a", 0, 0.364, 0.1067], ["N", "2a", 0, 0.6693, 0.6445], ["N", "4b", 0.2337, 0.824, 0.1064]], "relaxed_in": "r²SCAN", "starting_structure": "a calculated one from the Alexandria database"}, "ground_state": {"method": "r²SCAN", "program": "dft", "energy_above_hull_meV_per_atom": 19, "magnetic_order": "none"}, "notes_on_the_results": {"notes": ["Without the coupling, neither edge is a threefold level that lies clear of the other bands, so no split-off energy is given.", "Spins at the valence edge: the band's two branches lie 3.0 meV apart. The edge lies 0.084 Å⁻¹ from Γ, where time reversal makes them meet, and 1.2 meV higher than the band there. Near Γ they have no splitting that is linear in k, or one with a coefficient under 0.05 eV Å.", "Spins at the conduction edge: the band's two branches lie within 1 meV of each other. Near Γ they have no splitting that is linear in k, or one with a coefficient under 0.05 eV Å."]}, "run_times": {"this_property": ["r²SCAN+SOC single point with band energies (16 atoms, 48 k-points, with a search for the band edges): 2.0 min on 16 vCPUs (AMD EPYC)."]}}